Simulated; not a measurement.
{"series": "CCHCHO* → CHCHC* + O*, on the clean faces of conductors", "what_changes": "the face", "about": "These values are gathered from the members' own records, and the series may have further members that aren't given here. A pair of members is compared in the methods that have both. The methods disagree on it if two put it in opposite orders, each by more than any stated margin, and it's otherwise too close to tell if one is within that margin. Signs are counted likewise. A percentage is null where the mean size is within the margin. Agreement between methods doesn't show that they're right.", "quantities": [{"quantity": "the reaction's energy, in eV", "methods_and_checks": ["Plane-wave PAW DFT. rev-vdW-DF2 made the structures and vibrations, from starts that learned potentials proposed, and r²SCAN+rVV10, optB88-vdW and RPBE are single points on those structures. optB88-vdW is close kin to rev-vdW-DF2, so their agreement shows little, and RPBE has no dispersion, so it binds large fragments too weakly. A star marks what is adsorbed. Each fragment is alone in its cell on a clean face, where a film that grows is crowded and rough. Energies are electronic, with no zero-point energy unless they say so. Against 9 binding energies of H, O and small molecules on Ru, Rh and Ir, derived from measurements, the mean absolute error was 0.33 eV (29% of the mean size) in rev-vdW-DF2, 0.49 (43%) in r²SCAN+rVV10, 0.33 (29%) in optB88-vdW and 0.29 (25%) in RPBE. In rev-vdW-DF2, all of them were too strong. RPBE's error is mostly that of NH₃ and two alkanes, which it binds too weakly or not at all. In rev-vdW-DF2, 7 differences between them of over 0.2 eV (0.61 on average) were 25% off, and 100% had the right sign. So rev-vdW-DF2 missed our pass mark (0.2 eV and 25%, with differences under 50% off and 85% right in sign). Trends between faces are barely tested. No measured case had a halogen, a precursor or a large ligand, or was on Mo or a compound."], "members": [{"member": "Ir(111)", "rev-vdW-DF2": 0.27, "r²SCAN+rVV10": 0.21, "optB88-vdW": 0.34, "RPBE": 0.44}, {"member": "Pt(111)", "rev-vdW-DF2": 0.84, "r²SCAN+rVV10": 0.65, "optB88-vdW": 0.93, "RPBE": 1.1}], "agreement": {"margin": 0.05, "all methods but RPBE": {"on_each_member's_sign": {"agree": 2, "disagree": 0}, "on_each_pair's_order": {"agree": 1, "disagree": 0}}, "all methods": {"on_each_member's_sign": {"agree": 2, "disagree": 0}, "on_each_pair's_order": {"agree": 1, "disagree": 0}}, "r²SCAN+rVV10 against rev-vdW-DF2": {"on_each_member's_sign": {"agree": 2, "disagree": 0}, "on_each_pair's_order": {"agree": 1, "disagree": 0}, "mean_difference": -0.125, "mean_absolute_difference_as_percent_of_the_mean_size": 22.5, "mean_absolute_difference_in_changes_between_members_as_percent_of_their_mean_size": 22.8}, "optB88-vdW against rev-vdW-DF2": {"on_each_member's_sign": {"agree": 2, "disagree": 0}, "on_each_pair's_order": {"agree": 1, "disagree": 0}, "mean_difference": 0.08, "mean_absolute_difference_as_percent_of_the_mean_size": 14.4, "mean_absolute_difference_in_changes_between_members_as_percent_of_their_mean_size": 3.5}, "RPBE against rev-vdW-DF2": {"on_each_member's_sign": {"agree": 2, "disagree": 0}, "on_each_pair's_order": {"agree": 1, "disagree": 0}, "mean_difference": 0.215, "mean_absolute_difference_as_percent_of_the_mean_size": 38.7, "mean_absolute_difference_in_changes_between_members_as_percent_of_their_mean_size": 15.8}}}, {"quantity": "the barrier, as the rise from the reactants to the highest of them, the top and the products, in eV", "methods_and_checks": ["Plane-wave PAW DFT. rev-vdW-DF2 made the structures and vibrations, from starts that learned potentials proposed, and r²SCAN+rVV10, optB88-vdW and RPBE are single points on those structures. optB88-vdW is close kin to rev-vdW-DF2, so their agreement shows little, and RPBE has no dispersion, so it binds large fragments too weakly. A star marks what is adsorbed. Each fragment is alone in its cell on a clean face, where a film that grows is crowded and rough. Energies are electronic, with no zero-point energy unless they say so. Against 15 barriers of small molecules on Ru, Rh, Ir and NiAl, derived from measurements (three are those of functionals that match molecular beams, one of them RPBE), the mean absolute error was 0.41 eV (46% of the mean size) in rev-vdW-DF2, 0.50 (55%) in r²SCAN+rVV10, 0.35 (39%) in optB88-vdW and 0.16 (18%) in RPBE. On average rev-vdW-DF2 put the 7 from the gas 0.56 eV (77%) too low, the 5 splittings on the surface 0.29 eV (31%) too low and the 3 recombinations 0.28 eV (22%) too high. In rev-vdW-DF2, 29 differences between them of over 0.2 eV (0.87 on average) were 58% off, and 86% had the right sign. So rev-vdW-DF2 missed our pass mark (0.2 eV and 25%, with differences under 50% off and 85% right in sign). RPBE met it. Trends between faces are barely tested. No measured case had a halogen, a precursor or a large ligand, or was on Mo or a silicide."], "members": [{"member": "Ir(111)", "rev-vdW-DF2": 1.51, "r²SCAN+rVV10": 1.61, "optB88-vdW": 1.54, "RPBE": 1.68}, {"member": "Pt(111)", "rev-vdW-DF2": 2.01, "r²SCAN+rVV10": 2.01, "optB88-vdW": 2.06, "RPBE": 2.22}], "agreement": {"margin": 0.05, "all methods but RPBE": {"on_each_member's_sign": {"agree": 2, "disagree": 0}, "on_each_pair's_order": {"agree": 1, "disagree": 0}}, "all methods": {"on_each_member's_sign": {"agree": 2, "disagree": 0}, "on_each_pair's_order": {"agree": 1, "disagree": 0}}, "r²SCAN+rVV10 against rev-vdW-DF2": {"on_each_member's_sign": {"agree": 2, "disagree": 0}, "on_each_pair's_order": {"agree": 1, "disagree": 0}, "mean_difference": 0.05, "mean_absolute_difference_as_percent_of_the_mean_size": 2.8, "mean_absolute_difference_in_changes_between_members_as_percent_of_their_mean_size": 20.0}, "optB88-vdW against rev-vdW-DF2": {"on_each_member's_sign": {"agree": 2, "disagree": 0}, "on_each_pair's_order": {"agree": 1, "disagree": 0}, "mean_difference": 0.04, "mean_absolute_difference_as_percent_of_the_mean_size": 2.3, "mean_absolute_difference_in_changes_between_members_as_percent_of_their_mean_size": 4.0}, "RPBE against rev-vdW-DF2": {"on_each_member's_sign": {"agree": 2, "disagree": 0}, "on_each_pair's_order": {"agree": 1, "disagree": 0}, "mean_difference": 0.19, "mean_absolute_difference_as_percent_of_the_mean_size": 10.8, "mean_absolute_difference_in_changes_between_members_as_percent_of_their_mean_size": 8.0}}}]}